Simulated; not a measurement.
{"formula": "Rb2PrNpO6", "space_group": "Fm-3m", "property": "effective masses", "method": {"name": "r²SCAN without spin–orbit coupling or phonons, as the bare bands' conductivity masses, averaged over each edge's carriers at 300 K", "program": "Our DFT code and BoltzTraP2 26.3.1"}, "notes": ["The distance to the next band is the least at one k-point, among the states within 0.1 eV of the edge.", "Real 4f levels, which are left out, can lie within the gap, and then take the place of a band edge.", "Values are capped at 50 mₑ. A heavier mass is only rough, and the interpolation's noise can make it far too light.", "In reality an actinide's 5f bands are much changed by spin–orbit coupling and by correlation, which are left out, so the figures for any edge that is made of them are only a rough guide.", "Coordinates of k are in the reciprocal axes of the conventional cell.", "The remaining notes are on the crystal's structure and ground state.", "Pr is calculated as trivalent, with its 4f electrons held in the core, so their moment and levels are left out. Its PAW file is pslibrary's, regenerated with an added f projector that was set by agreement with VASP.", "With spin–orbit coupling a gap in r²SCAN is usually too narrow, so it needn't be nearer the real one than the gap without.", "The ground state's values with spin–orbit coupling are our DFT code's without it, plus the changes that VASP finds in r²SCAN, since our DFT code can't add it with our PAW files that hold 4f electrons in the core."], "caution": "Some of these results are doubtful; see the notes after them.", "values": {"electron_mass_mₑ": "over 50", "electron_density_of_states_mass_mₑ": 48, "effective_density_of_conduction_states_at_300_K_per_cm3": 8.4e+21, "conduction_bottom_at": "Γ", "distance_to_the_next_conduction_band_eV": 0.79, "hole_mass_mₑ": 2.3, "hole_density_of_states_mass_mₑ": 26, "effective_density_of_valence_states_at_300_K_per_cm3": 3.4e+21, "valence_top_at": "near k = (0.33, 0.33, 0)", "distance_to_the_next_valence_band_eV": 0.0}, "structure": {"cell": {"a": 8.816}, "sites": [["Rb", "8c", 0.25, 0.25, 0.25], ["Pr", "4a", 0, 0, 0], ["Np", "4b", 0.5, 0.5, 0.5], ["O", "24e", 0.2709, 0, 0]], "relaxed_in": "r²SCAN", "starting_structure": "a calculated one from the Alexandria database"}, "ground_state": {"method": "r²SCAN", "program": "our DFT code", "energy_above_hull_meV_per_atom": 20, "magnetic_order_without_4f_moments": "none"}, "notes_on_the_results": {"notes": ["The conduction band comes within 0.02 eV of its bottom at a point near k = (0.33, 0.33, 0) too.", "Electrons, whose edge lies at Γ: 2300 mₑ in all directions. Their band comes within 0.02 eV of that edge at a point near k = (0.33, 0.33, 0), where the gap counts as direct. Their density-of-states mass, with all bands and valleys, is 48.3 mₑ. At the edge's own wavevector, the next band lies 1.05 eV higher. Among the states within 0.1 eV of the edge, that vertical distance falls to about 0.79 eV.", "The gap of these bands, 1.46 eV, is well under HSE06's with spin–orbit coupling, 2.73, so their edges may be other states than the real ones, or have other shapes.", "The remaining notes are on the crystal's structure and ground state.", "Pr's filled 4f level can really lie above the anions' bands, and narrow the gap greatly. Pr is really tetravalent in oxides such as PrO₂, but is held trivalent here. By this crystal's formula, its anions need more than three electrons from each Pr, so it may really hold Pr⁴⁺, with another gap, a smaller volume and a lower energy.", "The ground state's band edges weren't searched for again with spin–orbit coupling, so its gap with that may be too wide."], "on_the_method": {"known_error": "We have no test on bands as narrow as its electrons', whose masses depend strongly on the functional, and whose real carriers often hop as small polarons."}}, "run_times": {"this_property": ["Our DFT code, r²SCAN single point with band energies, 4 runs (10 atoms, 4×4×4 k-mesh): from 3 s (bands at 1 k-point) to 17 s (bands at 116 k-points) on 4 vCPUs (Intel Xeon), summing to 32 s.", "Our DFT code, r²SCAN single point with band energies, 3 runs (10 atoms, 4×4×4 k-mesh): from 8 s (bands at 248 k-points) to 33 s (bands at 320 k-points) on 16 vCPUs (Intel Xeon), summing to 58 s.", "BoltzTraP2, band interpolation and Boltzmann transport (10 atoms, 7 bands, 378 irreducible k-points): 13 s on 4 vCPUs (AMD EPYC).", "Together these used 18 vCPU-minutes."]}}